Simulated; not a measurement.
{"formula": "SnS", "space_group": "Pnma", "property": "relaxed structure and ground state", "method": {"name": "PBE", "program": "dft", "in_general": "The crystal is relaxed with density functional theory in a plane-wave PAW code, using PBE, a GGA functional, with spin. DFT starts from a learned potential's guess (PET-MAD or PET-OMat) where that lies near the starting structure, and from the starting structure too where the guess goes far. A few collinear magnetic orders are tried wherever a moment survives, and the relaxation keeps the starting symmetry unless such an order lowers it. All this is at 0 K, for perfectly ordered crystals, without zero-point energy, spin–orbit coupling, a Hubbard U or long-range dispersion forces."}, "structure": {"cell": {"a": 11.442, "b": 4.021, "c": 4.46}, "sites": [["Sn", "4c", 0.1215, 0.25, 0.1309], ["S", "4c", 0.3499, 0.25, 0.0227]], "relaxed_in": "PBE", "starting_structure": "a measured one from the Crystallography Open Database", "before_relaxation": {"space_group": "Pnma", "cell": {"a": 11.2, "b": 3.987, "c": 4.334}, "sites": [["Sn", "4c", 0.1194, 0.25, 0.1198], ["S", "4c", 0.3508, 0.25, 0.0207]]}}, "values": {"volume_Å3_per_atom": 25.65, "density_g_per_cm3": 4.88, "formation_energy_eV_per_atom": -0.457, "band_gap_eV": 0.94, "least_direct_gap_eV": 1.1, "magnetic_order": "none"}, "measured": ["Measured at an unlisted temperature: a = 11.200 Å, b = 3.987 Å and c = 4.334 Å (Zeitschrift für Kristallographie 148, 295, 1978; COD 8104281). The relaxed volume is 6.0% larger. In the measured cell, the relaxed fractional coordinates put every atom within 0.06 Å of its measured place."], "notes_on_the_results": {"notes": ["Relaxed SnS: space group Pnma, 8 atoms in the primitive cell, 25.65 Å³ per atom, 4.88 g/cm³", "Neighbours: Sn has 3 S (1 at 2.66 and 2 at 2.68 Å) [SnS₃ trigonal pyramid]. S has 3 Sn (1 at 2.66 and 2 at 2.68 Å). The shortest Sn–Sn distance is 3.62 Å.", "The strongest bonds, judged by their lengths, form layers, and the shortest contact between those is Sn–S at 3.47 Å.", "Formation energy: −0.457 eV per atom, from grey Sn (space group Fd-3m) and orthorhombic S₈ (space group Fddd).", "Magnetism: no moments survive from a start with parallel spins.", "Band gap (PBE): 0.94 eV, indirect, from a point near k = (0, 0, 0.46) to a point near k = (0, 0.33, 0). The least direct gap is 1.10 eV, at a point near k = (0, 0.33, 0). Here k is in the reciprocal axes of the conventional cell."]}, "run_times": {"this_calculation": ["PBE single point (8 atoms, 50 k-points, spin-polarised): 13 s on 4 vCPUs (AMD EPYC).", "PBE relaxation, 2 runs (8 atoms): 41 s (50 k-points, 11 steps) and 67 s (196 k-points, 10 steps) on 4 vCPUs.", "PBE single point with band energies, 4 runs (8 atoms, 50 k-points): from 4 s (bands at 6 k-points) to 15 s (bands at 92 k-points) on 4 vCPUs, summing to 34 s.", "Together these used 10 vCPU-minutes."]}}